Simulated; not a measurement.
{"property": "how strain changes a point defect's energies", "host": "B2 NiAl", "formula": "NiAl", "defect": "Mo on a site of Ni", "symbol": "Mo_Ni", "method": "Plane-wave PAW DFT, in a supercell of 128 sites with 6×6×6 k-points, Methfessel–Paxton smearing of 0.2 eV and the defect's own symmetry, at 0 K and without vibrations, dispersion or spin–orbit coupling. It started on that site and was rattled and relaxed, and no other site was searched. PBEsol relaxed the atoms to 0.005 eV/Å without strain, and to 0.01 at each strain of the series. r²SCAN and RPBE each moved the atoms again, without strain. Each method has its own lattice and elastic constants, and its cutoff's middle is 390 eV in PBEsol, 570 eV in r²SCAN and 390 eV in RPBE. Each relaxed cell was searched for lower electronic states of that symmetry. A strained one starts from the unstrained structure and magnetic order, so another form may come lower under strain. Dipoles come from the stress less the perfect supercell's, averaged over the defect's own symmetry.", "known_error": "On about 4×4×4 k-points the main method (PBEsol, or RPBE in Fe, Co and Ni) missed 63 measured volumes of solutes and vacancies in elemental metals by just over 25% of their mean size on average, with every clear sign right, which narrowly fails a mark that was set beforehand. It was worst in iron and for both vacancies that were checked, whose contractions came out about twice the measured ones. No compound was checked. The series' departures from straight lines depend on the k-mesh, and are unsure.", "definitions": "Strain and stress are positive in tension. The conventional cell's a lies along x and its b in the plane of x and y, and tensors are listed as xx, yy, zz, yz, xz and xy. The elastic dipole is minus the formation energy's slope in the strain, with the atoms' chemical potentials fixed. The relaxation volume is that energy's slope in the pressure, where 1 Å³ is 6.24 meV/GPa. It's the crystal's change of volume at a fixed number of sites. An atom's listed neighbours are only its nearest, and may leave out bonds that are over about a tenth longer. Under biaxial strain the crystal is a film on the named plane with a free face, and under uniaxial stress a bar along the named direction with free sides, both by linear elasticity.", "notes": [], "host_crystal": {"space_group": "Pm-3m", "a_b_c_Å": {"PBEsol": [2.862, 2.862, 2.862], "r²SCAN": [2.864, 2.864, 2.864], "RPBE": [2.916, 2.916, 2.916]}, "volume_per_atom_Å3": {"PBEsol": 11.72, "r²SCAN": 11.74, "RPBE": 12.4}, "bulk_modulus_GPa": {"PBEsol": 173, "r²SCAN": 176, "RPBE": 149}, "elastic_constants_in_PBEsol_GPa": {"C11": 225, "C12": 147, "C44": 128}}, "structure_in_PBEsol": {"point_group_within_0.04_Å": "m-3m", "in_words": "One Mo has 8 Al at 2.54 Å, and lies on a site of Ni, which in the perfect crystal has 8 neighbours at a mean 2.48 Å.", "nearest_atoms_Å": ["Mo 0.00 0.00 0.00", "Al 1.47 1.47 1.47", "Al -1.47 1.47 1.47", "Al -1.47 -1.47 1.47", "Al 1.47 1.47 -1.47", "Al -1.47 1.47 -1.47", "Al 1.47 -1.47 1.47", "Al -1.47 -1.47 -1.47", "Al 1.47 -1.47 -1.47"]}, "Bader_charges_and_volumes_in_PBEsol": "Mo -2.27 e and 23.0 Å³; the perfect host's Al +1.74 e and 6.2 Å³; the perfect host's Ni -1.74 e and 17.2 Å³", "elastic_dipole_eV": {"PBEsol": [8.4, 8.4, 8.4, 0.0, 0.0, 0.0], "r²SCAN": [8.9, 8.9, 8.9, 0.0, 0.0, 0.0], "RPBE": [7.5, 7.5, 7.5, 0.0, 0.0, 0.0]}, "relaxation_volume_Å3": {"PBEsol": 7.8, "r²SCAN": 8.1, "RPBE": 8.0}, "slopes_of_the_formation_energy": {"meV_per_%_of_biaxial_strain": {"(0 0 1)": {"PBEsol": -59, "r²SCAN": -64, "RPBE": -52}}, "meV_per_%_of_strain_under_uniaxial_stress": {"[1 0 0]": {"PBEsol": -18, "r²SCAN": -20, "RPBE": -16}}}, "agreement_of_the_methods": "Each of the defect's volumes and slopes has 3 methods. Of the 3 that aren't close to zero, they agree on every sign, and their range is a median 20% of the largest size.", "series_in_PBEsol": {"hydrostatic_pressure": {"volume_change_%": [-1.5, 0.0, 1.5], "pressure_GPa": [2.68, 0.0, -2.5], "defect": {"change_in_formation_energy_meV": [130, 0, -124], "mean_distance_from_Mo_to_its_8_nearest_Al_Å": [2.532, 2.544, 2.557]}}, "biaxial_strain_on_(0 0 1)": {"strain_%": [-2.0, -1.0, 0.0, 1.0, 2.0], "stress_GPa": [-3.42, -1.75, 0.0, 1.86, 3.87], "volume_change_per_unit_strain": 0.69, "defect": {"change_in_formation_energy_meV": [84, 50, 0, -68, -154], "mean_distance_from_Mo_to_its_8_nearest_Al_Å": [2.535, 2.539, 2.544, 2.55, 2.557]}}, "uniaxial_stress_along_[1 0 0]": {"strain_%": [-1.0, 0.0, 1.0], "stress_GPa": [-1.16, 0.0, 1.02], "volume_change_per_unit_strain": 0.21, "defect": {"change_in_formation_energy_meV": [14, 0, -21], "mean_distance_from_Mo_to_its_8_nearest_Al_Å": [2.543, 2.544, 2.546]}}}, "run_times": ["PBEsol relaxation, in the DFT code (128 atoms): 51 s on 32 vCPUs (AMD EPYC).", "PBEsol relaxation and search for lower states of the perfect supercell, in the DFT code (128 atoms): 56 s on 32 vCPUs (AMD EPYC).", "PBEsol relaxation and search for lower states, in the DFT code (128 atoms): 307 s on 32 vCPUs (AMD EPYC).", "PBEsol relaxations and searches for lower states under strain of the perfect supercell, in the DFT code, 3 runs (128 atoms): 116 to 393 s each on 32 vCPUs (AMD EPYC).", "PBEsol relaxations and searches for lower states under strain, in the DFT code, 3 runs (128 atoms): 372 to 2,755 s each on 32 vCPUs (AMD EPYC, Intel Xeon).", "r²SCAN relaxation and search for lower states of the perfect supercell, in the DFT code (128 atoms): 123 s on 32 vCPUs (AMD EPYC).", "r²SCAN relaxation and search for lower states, in the DFT code (128 atoms): 283 s on 32 vCPUs (AMD EPYC).", "RPBE relaxation and search for lower states of the perfect supercell, in the DFT code (128 atoms): 76 s on 32 vCPUs (AMD EPYC).", "RPBE relaxation and search for lower states, in the DFT code (128 atoms): 163 s on 32 vCPUs (AMD EPYC)."]}